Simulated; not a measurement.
{"formula": "Ca2AgP", "space_group": "P2_1/m", "property": "relaxed structure and formation energy", "method": {"name": "r²SCAN", "program": "dft", "known_error": "On compounds other than oxides and halides in our tests, it missed measured formation enthalpies by 0.06 eV per atom and volumes by 1.6% on average. Its competing phases and elements may have used any of our builds. Put on one zero, their energies agreed within 0.13 meV per atom in nine of ten, but about one magnetic run in fifty ended in another state."}, "notes": ["A learned potential took the relaxation's first steps, and DFT finished it. No distortion of lower symmetry was looked for, except any that an order of spins or orbitals brings, so the crystal may be unstable against one.", "The hull is built from a list of measured and predicted phases of these elements, in the same method. Most of those were relaxed by a learned potential and then loosely by DFT, which in a few left the potential's cell as it was.", "In our tests the cohesive energies of 22 transition metals missed by 0.4 eV per atom on average, and a compound carries its elements' errors in proportion.", "A label such as Ca1 counts that element's sites, in the structure's order.", "The formation energy is relative to fcc Ca, fcc Ag and black P (measured enthalpies usually start from red P or else from white P, which lies higher).", "Our list of phases has no other structure of this formula, so none was compared."], "caution": "Some of these results are doubtful; see the notes after them.", "values": {"formation_energy_eV_per_atom": -0.834, "energy_above_hull_meV_per_atom": 105, "cohesive_energy_eV_per_atom": 3.44, "band_gap_eV": 0.32, "gap_is_direct": false, "least_direct_gap_eV": 0.69, "density_g_per_cm3": 3.79, "volume_Å3_per_atom": 24.01, "magnetic_order": "none", "dimensions_of_bonding": 3, "is_polar": false, "nearest_neighbours_Å": {"Ag–P": 2.84, "Ca–P": 2.99}, "neighbours": {"Ca1": "4 P (2 at 2.99, 1 at 3.04 and 1 at 3.25 Å) and 3 Ag (2 at 3.01 and 1 at 3.13 Å) [CaP₄, with angles of 93, 103 and 143°]", "Ca2": "3 P (2 at 3.00 and 1 at 3.15 Å) and 4 Ag (2 at 3.04, 1 at 3.15 and 1 at 3.20 Å)", "Ag": "2 P at 2.84 Å and 7 Ca at 3.01 to 3.20 Å", "P": "2 Ag at 2.84 Å and 7 Ca at 2.99 to 3.25 Å"}, "shortest_distances_of_other_pairs_Å": {"Ca–Ca": 3.73}, "lowest_mixture_of_other_formulas": [{"formula": "Ca3P2", "space_group": "C2/m", "share_of_atoms": 0.625, "formation_energy_eV_per_atom": -1.334, "structure_is_from": "OQMD"}, {"formula": "CaAg2", "space_group": "Imma", "share_of_atoms": 0.375, "formation_energy_eV_per_atom": -0.28, "structure_is_from": "the Materials Project"}], "energy_above_that_mixture_meV_per_atom": 105}, "structure": {"cell": {"a": 5.964, "b": 4.347, "c": 7.886, "beta": 110.04}, "sites": [["Ca", "2e", 0.2104, 0.25, 0.4296], ["Ca", "2e", 0.2293, 0.25, 0.9306], ["Ag", "2e", 0.6581, 0.25, 0.7833], ["P", "2e", 0.6672, 0.25, 0.2936]], "relaxed_in": "r²SCAN", "before_relaxation": {"source": "a calculated one from the Open Quantum Materials Database", "space_group": "P2_1/m", "cell": {"a": 5.993, "b": 4.369, "c": 7.935, "beta": 110.24}, "sites": [["Ca", "2e", 0.2102, 0.25, 0.4301], ["Ca", "2e", 0.2268, 0.25, 0.9289], ["Ag", "2e", 0.655, 0.25, 0.7841], ["P", "2e", 0.671, 0.25, 0.2939]]}}, "notes_on_the_results": {"notes": ["With a gap as narrow as this crystal's, r²SCAN can put the wrong valley lowest, as it does in Ge.", "Through its 4 P, Ca1 shares edges with 5 Ca, and corners with 14 Ca (Ca–P–Ca 77 to 156°). Through its 3 P, Ca2 shares edges with 3 Ca, and corners with 12 Ca (Ca–P–Ca 77 to 156°). That count leaves out Ag.", "No moments survive from a start with parallel spins.", "The band gap is indirect, from a point near k = (0.56, 0.03, −0.27) to a point near k = (0.13, 0, 0.44). The least direct gap lies at a point near k = (0.31, 0, 0.34). Here k is in the reciprocal axes of the conventional cell.", "In r²SCAN, a gap as narrow as this crystal's is often half the real one, or less."]}, "run_times": {"relaxation_and_ground_state": ["The learned potential PET-MAD, first guess at the structure, which DFT may not use (8 atoms): 12 s on 4 vCPUs (AMD EPYC).", "r²SCAN single point, 3 runs (8 atoms): from 10 s (50 k-points, spin-polarised) to 17 s (288 k-points) on 4 vCPUs (AMD EPYC), summing to 40 s.", "r²SCAN relaxation (8 atoms, 96 k-points, 5 steps): 9 s on 16 vCPUs (AMD EPYC).", "r²SCAN single point with band energies (8 atoms, 120 k-points, bands at 200 k-points): 10 s on 16 vCPUs (AMD EPYC).", "r²SCAN single point with band energies, 2 runs (8 atoms, 120 k-points): 12 s (bands at 33 k-points) and 14 s (bands at 25 k-points) on 4 vCPUs (AMD EPYC).", "Together these used 10 vCPU-minutes."]}}